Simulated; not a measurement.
{"formula": "Rb2CuVS4", "space_group": "Fddd", "property": "Bader charges", "method": {"name": "r²SCAN+rVV10, with Bader's analysis of the density", "program": "our DFT code", "known_error": "In our tests on over 100 crystals, our DFT code's and VASP's mean charges of an element differed by 0.01 e in the median, and by about 0.3 e at most, in perchlorates, where our DFT code's match a calculation with all the electrons."}, "notes": ["A Bader charge is not an oxidation state: in a salt it's usually smaller, and in an alloy it also counts how the atoms share the space.", "Our own script averages the atoms' charges, and gives any maximum of the density on a bond between two like atoms of a non-metal or metalloid to those atoms.", "The remaining notes are on the crystal's structure and ground state.", "r²SCAN+rVV10 puts Cu's and Ag's filled d levels too high, so such a compound's gap is typically 0.6 to 1.1 eV too narrow, and can close."], "structure": {"origin_choice": 2, "cell": {"a": 5.405, "b": 13.221, "c": 23.186}, "sites": [["Rb", "16g", 0.125, 0.125, 0.4462], ["Cu", "8a", 0.125, 0.125, 0.125], ["V", "8b", 0.125, 0.125, 0.625], ["S", "32h", 0.1073, 0.2801, 0.9286]], "relaxed_in": "r²SCAN+rVV10", "starting_structure": "a measured one from the Crystallography Open Database"}, "values": {"mean_charges_e": {"Rb": 0.83, "Cu": 0.52, "V": 1.57, "S": -0.94}, "mean_basin_volumes_Å3": {"Rb": 27.5, "Cu": 13.4, "V": 9.5, "S": 32.3}}, "ground_state": {"method": "r²SCAN+rVV10", "program": "our DFT code", "energy_above_hull_meV_per_atom": 0, "magnetic_order": "none"}, "run_times": {"this_property": ["Our DFT code, r²SCAN+rVV10 single point with Bader charges (16 atoms, 160 k-points): 21 s on 16 vCPUs (AMD EPYC)."]}}